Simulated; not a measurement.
{"formula": "AgMo6S8", "space_group": "R-3", "property": "surface energy and work function", "of": {"face": "(1 1 -2 0)", "termination": "S, with MoS at 1.22 Å beneath it as cut"}, "method": {"name": "r²SCAN on a slab", "program": "dft", "known_error": "In our r²SCAN tests, work functions were 0.2 eV too low on average and up to 0.7 (37 faces of 16 crystals), and five elements' mean surface energies within 21% of measurement; compounds' are untested."}, "notes": ["The surface stress is rough: in our test on one face of a metal, it went from 0.8 to 1.9 N/m with the mesh and the thickness.", "The cut isn't flat, but goes round some atoms.", "The slab is bare and stoichiometric. A learned potential (PET-OMat) chose its cut and starting positions, from which r²SCAN relaxed it. A reconstruction may have been missed, and no other thickness was tried."], "structure": {"cell": {"a": 9.368, "c": 10.828}, "sites": [["Ag", "3a", 0, 0, 0], ["Mo", "18f", 0.0136, 0.1729, 0.3929], ["S", "6c", 0, 0, 0.2223], ["S", "18f", 0.0192, 0.3821, 0.2514]], "relaxed_in": "r²SCAN", "starting_structure": "a calculated one from the Materials Project", "slab": {"atoms": 45, "thickness_A": 14.1, "surface_cell": {"a": 6.5, "b": 9.02, "gamma": 93.1}}}, "values": {"surface_energy_J_per_m2": 0.57, "work_function_eV": 5.4, "tensile_surface_stress_averaged_over_directions_N_per_m": 0.3, "outer_atoms_move_out_from_slab_middle_A": {"S": 0.07}}, "ground_state": {"method": "r²SCAN", "program": "dft", "energy_above_hull_meV_per_atom": 31, "magnetic_order": "none"}, "notes_on_the_results": {"notes": ["The cut breaks 6.8 Mo–S (2.47 Å) and 3.4 Mo–Mo (3.21 Å) bonds per nm², besides 6.8 Ag–S (3.22 Å) contacts, for the two new faces together."]}, "run_times": {"this_property": ["The learned potential PET-OMat, first guess at the structure, which DFT may not use (15 atoms): 7 s on 4 vCPUs (Intel Xeon).", "The learned potential PET-OMat, screening and relaxations of candidate slabs, 3 runs (at most 112 atoms): from 2.2 min (1 face) to 6.1 min (13 faces) on 16 vCPUs (AMD EPYC), summing to 11 min.", "r²SCAN relaxation in a fixed cell, 4 runs (cell with vacuum): from 88 s (45 atoms, 24 k-points, 9 steps) to 2.5 min (60 atoms, 18 k-points, 10 steps) on 16 vCPUs (AMD EPYC), summing to 7.1 min.", "r²SCAN single point, 8 runs: from 37 s (15 atoms, 756 k-points) to 1.7 min (30 atoms, 450 k-points) on 16 vCPUs (AMD EPYC), summing to 8.2 min.", "Together these used 6.9 vCPU-hours.", "These runs were for 4 cuts of its faces together."]}}